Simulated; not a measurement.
{"formula": "Na3Gd(BO3)2", "space_group": "P2_1/c", "property": "phonon spectrum", "method": {"name": "harmonic phonons by finite displacements in r²SCAN", "program": "The DFT code for the forces and phonopy 4.13 for the interpolation, with our own scripts for the force constants and sums", "known_error": "In our tests of r²SCAN on magnetic insulators, mostly with a U, the highest optical frequency at Γ, without any longitudinal shift, was typically 1% from the measured one and at worst 35% (17 crystals), and the entropy, which lacks the spins' part, up to 22% too low (4)."}, "notes": ["The force constants are from frozen waves at 8 distinct wavevectors, on a superlattice that is at least 13 Å across.", "The LO–TO splitting is from Born charges and ε∞ found by perturbation theory with PBEsol, on the crystal as relaxed in PBEsol, so the longitudinal modes and the highest frequency are less sure than the rest.", "The optical frequencies at Γ are without the shift of the longitudinal modes.", "The sums over the modes are given whether or not the crystal survives to each temperature, and leave out anharmonicity, thermal expansion and the spins' part.", "An instability between the calculated wavevectors could be missed, as could a weak one to a uniform strain.", "The Debye temperature is that of a Debye spectrum with the same mean frequency, and can lie far from the usual one, which rests on the sound waves.", "The dispersion's lines are in the reciprocal axes of the conventional cell, and run from Γ up to the wave that doubles the primitive cell. A point with * is interpolated, which is least sure for the lowest branches, and can make a real mode imaginary. At ζ = 0 the longitudinal modes have their shift for that direction. Only the lowest and the highest modes are listed, and … stands for the rest.", "Wavevectors q are in the reciprocal axes of the conventional cell.", "The remaining notes are on the crystal's structure and ground state.", "The gap in r²SCAN is typically 20 to 30% too narrow, by our tests.", "r²SCAN can choose the wrong magnetic order, or give one to a crystal that really has none."], "caution": "The crystal's structure or ground state is in some doubt; see the notes after the results.", "values": {"has_imaginary_modes": false, "highest_frequency_cm-1": 1398, "optical_frequencies_at_gamma_cm-1": [74, 74, 75, 82, 82, 85, 91, 92, 95, 105, 107, 110, 111, 113, 115, 119, 122, 126, 126, 134, 135, 136, 140, 146, 152, 152, 153, 154, 155, 155, 159, 170, 171, 175, 176, 177, 178, 183, 185, 190, 191, 193, 193, 194, 195, 200, 201, 202, 205, 210, 212, 221, 223, 223, 224, 230, 236, 236, 238, 240, 241, 242, 244, 245, 249, 252, 254, 256, 256, 260, 264, 266, 271, 274, 277, 277, 280, 284, 286, 292, 300, 302, 307, 308, 309, 318, 321, 331, 334, 342, 348, 350, 357, 570, 573, 585, 589, 607, 607, 616, 622, 622, 624, 630, 630, 641, 653, 655, 660, 744, 745, 748, 750, 758, 758, 759, 760, 923, 925, 931, 931, 934, 934, 937, 938, 1200, 1206, 1210, 1221, 1241, 1245, 1254, 1287, 1299, 1302, 1303, 1311, 1312, 1319, 1330, 1351], "highest_longitudinal_frequency_at_gamma_cm-1": 1398, "frequencies_at_zone_boundary_cm-1": {"q = (0, 0, 1/2)": [42, 42, 49, 49, 73, 73, 78, 78, 88, 88, 95, 95, 97, 97, 113, 113, 115, 115, 122, 122, 124, 124, 135, 135, 138, 138, 146, 146, 153, 153, 156, 156, 162, 162, 164, 164, 173, 173, 176, 176, 184, 184, 188, 188, 191, 191, 197, 197, 202, 202, 213, 213, 218, 218, 222, 222, 226, 226, 231, 231, 237, 237, 239, 239, 245, 245, 250, 250, 253, 253, 261, 261, 268, 268, 273, 273, 277, 277, 278, 278, 284, 284, 300, 300, 302, 302, 316, 316, 320, 320, 330, 330, 347, 347, 379, 379, 571, 571, 587, 587, 607, 607, 619, 619, 626, 626, 631, 631, 647, 647, 658, 658, 744, 744, 749, 749, 758, 758, 762, 762, 924, 924, 931, 931, 934, 934, 938, 938, 1204, 1204, 1218, 1218, 1243, 1243, 1290, 1290, 1301, 1301, 1310, 1310, 1314, 1314, 1345, 1345], "q = (0, 1/2, 0)": [45, 45, 57, 57, 79, 79, 86, 86, 89, 89, 97, 97, 103, 103, 107, 107, 109, 109, 122, 122, 123, 123, 130, 130, 141, 141, 151, 151, 154, 154, 156, 156, 159, 159, 165, 165, 172, 172, 175, 175, 180, 180, 188, 188, 196, 196, 201, 201, 203, 203, 205, 205, 211, 211, 223, 223, 227, 227, 230, 230, 234, 234, 238, 238, 248, 248, 250, 250, 256, 256, 260, 260, 263, 263, 271, 271, 280, 280, 286, 286, 289, 289, 300, 300, 303, 303, 308, 308, 323, 323, 329, 329, 353, 353, 371, 371, 572, 572, 587, 587, 608, 608, 618, 618, 624, 624, 632, 632, 650, 650, 659, 659, 745, 745, 749, 749, 758, 758, 760, 760, 926, 926, 928, 928, 934, 934, 938, 938, 1208, 1208, 1220, 1220, 1248, 1248, 1271, 1271, 1297, 1297, 1308, 1308, 1316, 1316, 1369, 1369], "q = (1/2, 0, 0)": [50, 51, 59, 71, 83, 85, 89, 92, 94, 95, 98, 102, 103, 105, 114, 115, 120, 125, 125, 126, 130, 130, 132, 132, 133, 136, 147, 151, 153, 154, 157, 158, 162, 162, 164, 170, 170, 174, 175, 176, 180, 184, 186, 189, 195, 197, 200, 205, 206, 207, 209, 210, 212, 214, 223, 223, 226, 228, 229, 231, 234, 237, 238, 241, 242, 244, 252, 252, 253, 258, 258, 266, 268, 271, 272, 272, 276, 279, 281, 286, 287, 291, 295, 303, 314, 316, 317, 326, 331, 338, 346, 347, 353, 362, 363, 363, 576, 578, 578, 584, 607, 607, 618, 621, 624, 625, 625, 626, 632, 637, 638, 642, 745, 745, 749, 750, 759, 759, 760, 761, 924, 925, 931, 931, 938, 938, 939, 939, 1187, 1203, 1209, 1228, 1239, 1243, 1267, 1269, 1290, 1298, 1316, 1320, 1344, 1353, 1365, 1382], "q = (0, 1/2, 1/2)": [57, 57, 65, 65, 67, 67, 69, 69, 91, 91, 96, 96, 101, 101, 108, 108, 114, 114, 116, 116, 129, 129, 131, 131, 143, 143, 148, 148, 152, 152, 156, 156, 157, 157, 166, 166, 171, 171, 176, 176, 186, 186, 186, 186, 195, 195, 196, 196, 205, 205, 207, 207, 219, 219, 221, 221, 229, 229, 229, 229, 234, 234, 241, 241, 243, 243, 245, 245, 253, 253, 257, 257, 270, 270, 271, 271, 275, 275, 286, 286, 292, 292, 300, 300, 306, 306, 306, 306, 324, 324, 339, 339, 351, 351, 365, 365, 572, 572, 587, 587, 609, 609, 615, 615, 627, 627, 631, 631, 650, 650, 658, 658, 745, 745, 749, 749, 758, 758, 760, 760, 927, 927, 928, 928, 934, 934, 938, 938, 1213, 1213, 1213, 1213, 1251, 1251, 1271, 1271, 1298, 1298, 1308, 1308, 1316, 1316, 1364, 1364], "q = (1/2, 1/2, 0)": [59, 59, 68, 68, 74, 74, 91, 91, 94, 94, 103, 103, 104, 104, 114, 114, 118, 118, 126, 126, 130, 130, 136, 136, 143, 143, 144, 144, 151, 151, 155, 155, 162, 162, 167, 167, 171, 171, 177, 177, 187, 187, 189, 189, 194, 194, 198, 198, 212, 212, 214, 214, 218, 218, 220, 220, 223, 223, 233, 233, 234, 234, 240, 240, 245, 245, 249, 249, 252, 252, 256, 256, 264, 264, 280, 280, 283, 283, 286, 286, 291, 291, 303, 303, 306, 306, 310, 310, 339, 339, 346, 346, 358, 358, 368, 368, 577, 577, 582, 582, 611, 611, 612, 612, 623, 623, 626, 626, 637, 637, 641, 641, 747, 747, 747, 747, 760, 760, 760, 760, 927, 927, 928, 928, 938, 938, 939, 939, 1196, 1196, 1220, 1220, 1248, 1248, 1262, 1262, 1299, 1299, 1303, 1303, 1354, 1354, 1375, 1375], "q = (1/2, 0, 1/2)": [59, 59, 68, 68, 69, 69, 94, 94, 95, 95, 102, 102, 110, 110, 115, 115, 119, 119, 127, 127, 129, 129, 134, 134, 139, 139, 143, 143, 152, 152, 157, 157, 163, 163, 168, 168, 172, 172, 176, 176, 183, 183, 189, 189, 199, 199, 201, 201, 209, 209, 212, 212, 216, 216, 218, 218, 223, 223, 227, 227, 235, 235, 240, 240, 248, 248, 251, 251, 253, 253, 261, 261, 264, 264, 273, 273, 277, 277, 288, 288, 294, 294, 297, 297, 308, 308, 318, 318, 336, 336, 344, 344, 354, 354, 369, 369, 576, 576, 582, 582, 607, 607, 620, 620, 624, 624, 626, 626, 632, 632, 643, 643, 745, 745, 751, 751, 759, 759, 760, 760, 924, 924, 931, 931, 938, 938, 939, 939, 1193, 1193, 1219, 1219, 1241, 1241, 1268, 1268, 1294, 1294, 1316, 1316, 1347, 1347, 1379, 1379], "q = (1/2, 1/2, 1/2)": [65, 65, 71, 71, 79, 79, 89, 89, 95, 95, 103, 103, 109, 109, 115, 115, 118, 118, 126, 126, 130, 130, 135, 135, 141, 141, 145, 145, 151, 151, 155, 155, 159, 159, 164, 164, 171, 171, 179, 179, 185, 185, 193, 193, 196, 196, 198, 198, 209, 209, 212, 212, 219, 219, 220, 220, 224, 224, 228, 228, 232, 232, 235, 235, 243, 243, 248, 248, 254, 254, 265, 265, 271, 271, 278, 278, 284, 284, 288, 288, 298, 298, 298, 298, 305, 305, 308, 308, 334, 334, 343, 343, 356, 356, 372, 372, 578, 578, 581, 581, 610, 610, 612, 612, 624, 624, 624, 624, 636, 636, 643, 643, 747, 747, 747, 747, 759, 759, 759, 759, 927, 927, 928, 928, 938, 938, 939, 939, 1197, 1197, 1216, 1216, 1252, 1252, 1260, 1260, 1300, 1300, 1301, 1301, 1359, 1359, 1373, 1373]}, "dispersion_cm-1": {"(ζ, 0, 0)": {"ζ = 0": [0, 0, 0, 74, 74, 75, 82, 82, 87, 91, 92, 97, 105, 107, 110, 113, 115, 118, "…", 1312, 1319, 1330, 1340, 1373], "ζ = 1/4*": [35, 45, 60, 72, 79, 79, 87, 87, 94, 95, 96, 103, 103, 106, 111, "…", 1318, 1336, 1343, 1359, 1369], "ζ = 1/2": [50, 51, 59, 71, 83, 85, 89, 92, 94, 95, 98, 102, 103, 105, 114, "…", 1320, 1344, 1353, 1365, 1382]}, "(0, ζ, 0)": {"ζ = 0": [0, 0, 0, 74, 75, 78, 82, 82, 85, 91, 92, 95, 105, 107, 110, 111, 113, "…", 1311, 1312, 1319, 1351, 1375], "ζ = 1/4*": [23, 30, 49, 63, 75, 79, 82, 83, 88, 91, 94, 99, 101, 104, 106, "…", 1311, 1313, 1318, 1359, 1374], "ζ = 1/2": [45, 45, 57, 57, 79, 79, 85, 85, 89, 89, 97, 97, 103, 103, 107, 107, 109, 109, 122, 122, 123, 123, 130, 130, 141, 141, 151, 151, 154, 154, "…", 1271, 1271, 1297, 1297, 1308, 1308, 1316, 1316, 1369, 1369]}, "(0, 0, ζ)": {"ζ = 0": [0, 0, 0, 74, 74, 75, 82, 82, 86, 91, 92, 95, 105, 107, 110, 111, 113, 115, "…", 1311, 1312, 1319, 1330, 1356], "ζ = 1/4*": [23, 25, 42, 63, 64, 73, 78, 84, 91, 91, 94, 95, 99, 103, 111, "…", 1311, 1311, 1317, 1336, 1353], "ζ = 1/2": [42, 42, 49, 49, 73, 73, 78, 78, 88, 88, 95, 95, 97, 97, 113, 113, 115, 115, 121, 121, 124, 124, 135, 135, 138, 138, 146, 146, 153, 153, "…", 1290, 1290, 1301, 1301, 1310, 1310, 1314, 1314, 1345, 1345]}}, "density_of_states": {"bin_width_cm-1": 100, "percent_of_modes": [8, 25, 25, 9, 0, 3, 8, 6, 0, 6, 0, 1, 6, 4]}, "mean_frequency_cm-1": 439, "mean_frequency_by_element_cm-1": {"Na": 194, "Gd": 139, "B": 902, "O": 458}, "debye_temperature_of_the_mean_frequency_K": 843, "widest_gap_cm-1": 247, "branch_groups": [{"branches": 96, "range_cm-1": [0, 399], "kinetic_energy_percent": {"O": 45, "Na": 37, "Gd": 12}}, {"branches": 4, "range_cm-1": [570, 589], "kinetic_energy_percent": {"O": 92}}, {"branches": 12, "range_cm-1": [606, 662], "kinetic_energy_percent": {"O": 92}}, {"branches": 4, "range_cm-1": [744, 751], "kinetic_energy_percent": {"B": 79, "O": 21}}, {"branches": 4, "range_cm-1": [758, 763], "kinetic_energy_percent": {"B": 80, "O": 20}}, {"branches": 8, "range_cm-1": [923, 940], "kinetic_energy_percent": {"O": 99}}, {"branches": 4, "range_cm-1": [1187, 1228], "kinetic_energy_percent": {"B": 73, "O": 27}}, {"branches": 12, "range_cm-1": [1239, 1398], "kinetic_energy_percent": {"B": 73, "O": 27}}], "zero_point_energy_meV_per_atom": 81.7, "vibrational_free_energy_meV_per_atom": {"50 K": 81, "100 K": 80, "200 K": 70, "298 K": 52, "600 K": -35, "1000 K": -203}, "vibrational_entropy_J_per_K_mol_atoms": {"50 K": 1.4, "100 K": 5.6, "200 K": 13.8, "298 K": 20.3, "600 K": 34.2, "1000 K": 45.9}, "isochoric_heat_capacity_J_per_K_mol_atoms": {"50 K": 3.3, "100 K": 8.9, "200 K": 14.7, "298 K": 17.7, "600 K": 21.9, "1000 K": 23.6}, "isochoric_specific_heat_at_298_K_J_per_g_K": 0.616, "mean_on_site_force_constant_N_per_m": {"Na": 59, "Gd": 235, "B": 627, "O": 300}, "rms_displacement_along_one_axis_at_298_K_Å": {"Na": 0.125, "Gd": 0.074, "B": 0.088, "O": 0.11}, "rms_displacement_along_one_axis_at_0_K_Å": {"Na": 0.067, "Gd": 0.032, "B": 0.054, "O": 0.063}, "rms_displacement_by_axis_at_298_K_Å": {"Na": {"a": 0.139, "b": 0.123, "c": 0.111}, "Gd": {"a": 0.069, "b": 0.075, "c": 0.073}, "B": {"a": 0.089, "b": 0.088, "c": 0.084}, "O": {"a": 0.117, "b": 0.105, "c": 0.106}}}, "structure": {"cell": {"a": 6.509, "b": 8.681, "c": 11.936, "beta": 122.56}, "sites": [["Na", "4e", 0.0779, 0.1846, 0.1034], ["Na", "4e", 0.0845, 0.0575, 0.3903], ["Na", "4e", 0.3284, 0.7332, 0.8453], ["Gd", "4e", 0.489, 0.6153, 0.6454], ["B", "4e", 0.0825, 0.1017, 0.8631], ["B", "4e", 0.3698, 0.5696, 0.1276], ["O", "4e", 0.1184, 0.6044, 0.629], ["O", "4e", 0.1247, 0.2165, 0.7978], ["O", "4e", 0.2511, 0.5187, 0.4157], ["O", "4e", 0.2881, 0.0788, 0.6184], ["O", "4e", 0.3213, 0.655, 0.0193], ["O", "4e", 0.4976, 0.6367, 0.2527]], "relaxed_in": "r²SCAN", "starting_structure": "a measured one from the Crystallography Open Database"}, "ground_state": {"method": "r²SCAN", "program": "dft", "energy_above_hull_meV_per_atom": 0, "magnetic_order": "ferromagnetic", "kind_of_order_is_decided_in_this_method": false}, "notes_on_the_results": {"notes": ["The zone's boundary is listed only where a wave doubles the cell. The softest mode there has 46% of its kinetic energy on Gd, 27% on O and 21% on Na.", "The forces are those of its calculated ferromagnetic order at 0 K.", "The remaining notes are on the crystal's structure and ground state.", "The magnetic order is undecided, since the lowest states are too close to rank with confidence."]}, "run_times": {"this_property": ["r²SCAN single point, 328 runs (spin-polarised): from 28 s (48 atoms, 32 k-points) to 4.0 min (96 atoms, 16 k-points) on 16 vCPUs, summing to 9.9 h.", "PBEsol single point, 2 runs (48 atoms, spin-polarised): 27 s (24 k-points) and 30 s (72 k-points) on 16 vCPUs (Intel Xeon).", "PBEsol relaxation (48 atoms, 24 k-points, spin-polarised, 5 steps): 24 s on 16 vCPUs (Intel Xeon).", "PBEsol single point with band energies, 2 runs (48 atoms, 72 k-points, spin-polarised): 59 s (bands at 22 k-points) and 73 s (bands at 55 k-points) on 16 vCPUs (Intel Xeon).", "PBEsol DFPT permittivity and Born charges with their ground state (48 atoms, 24 k-points, further k-points of its own for the field's response, spin-polarised): 1.9 min on 16 vCPUs (Intel Xeon).", "phonopy, phonon spectrum and thermal properties from given force constants (48 atoms): 42 s on 4 vCPUs (Intel Xeon).", "phonopy, phonon density of states from given force constants (48 atoms): 5 s on 4 vCPUs (Intel Xeon).", "phonopy, phonon dispersion from given force constants (48 atoms): 3 s on 4 vCPUs (Intel Xeon).", "Together these used 160 vCPU-hours."]}}